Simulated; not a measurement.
{"formula": "Ba2LaBiO6", "space_group": "P2_1/c", "property": "orbital make-up of the electronic states", "method": {"name": "r²SCAN, with Löwdin's projections of the states", "program": "our DFT code", "known_error": "In our tests on 61 crystals, our DFT code and VASP agreed within 0.05 eV on a centre and 1 point on a share nine times in ten, but another choice of orbitals often changes a share by 10 to 60% of itself, and typically moves a centre by 0.1 eV, or by 0.3 for an early metal's d and 0.7 for a metal's p."}, "notes": ["Our DFT code projects the states on free atoms' orbitals, made orthogonal by Löwdin's method, and our own script averages over energy, so counts and shares are approximate.", "A shell's centre is the mean energy of the middle 80% of its filled states, over all its element's atoms, and its marks are the means around their 10% and 90% points. Its count includes its share of the bonds, so a formally empty shell has one too.", "What a shell has below the lowest energy that is counted, as in the 2s bands of N, O and F, is left out, so its count can be short.", "Energies are from the valence-band top, and states are counted down to −12 eV, or −17 for Ba 5p and Bi 6s. A shell may have gaps between its marks, so its centre is a mean and needn't be a level. Weight in a distant band can pull a mark far out, and the centre too.", "The shares of the highest filled and the lowest empty state are means over any states that are degenerate with them. Those within 0.3 eV can differ, since a flatter band nearby can outweigh that state.", "The rest of the states lies in shells that aren't named, such as most elements' outer s, or in no orbital, as between the atoms. Most metals' empty p shells aren't projected on, so their neighbours' counts and shares take in part of that weight.", "The empty d shell of Ba is projected on for the shares, and not for the counts.", "The d shells of Ba and La are wide enough to take in part of the neighbours' states, so their weight in the filled states can be too high.", "The f shell of La is empty in the free atom, so its count is mixed in from other states, and its weight in the filled states depends much on the projection.", "These states are calculated without spin–orbit coupling, which would split Ba 5p and Bi 6p.", "The remaining notes are on the crystal's structure and ground state.", "The gap in r²SCAN is typically 20 to 30% too narrow, by our tests."], "structure": {"cell": {"a": 6.24, "b": 6.22, "c": 10.739, "beta": 125.11}, "sites": [["Ba", "4e", 0.2582, 0.0198, 0.7514], ["La", "2a", 0, 0, 0], ["Bi", "2d", 0.5, 0, 0.5], ["O", "4e", 0.1924, 0.0138, 0.2655], ["O", "4e", 0.2808, 0.7128, 0.039], ["O", "4e", 0.3314, 0.2379, 0.0401]], "relaxed_in": "r²SCAN", "starting_structure": "a calculated one from the Alexandria database"}, "values": {"filled_shells": {"Ba 5p": {"electrons_per_atom": 5.9, "centre_eV": -10.54, "lower_mark_eV": -10.7, "upper_mark_eV": -10.2}, "La 5d": {"electrons_per_atom": 1.3, "centre_eV": -1.89, "lower_mark_eV": -5.8, "upper_mark_eV": -0.8}, "La 4f": {"electrons_per_atom": 0.3, "centre_eV": -0.92, "lower_mark_eV": -3.1, "upper_mark_eV": -0.2}, "Bi 6s": {"electrons_per_atom": 1.0, "centre_eV": -7.77, "lower_mark_eV": -10.0, "upper_mark_eV": -7.5}, "Bi 6p": {"electrons_per_atom": 1.1, "centre_eV": -3.2, "lower_mark_eV": -3.6, "upper_mark_eV": -2.5}, "O 2p": {"electrons_per_atom": 5.0, "centre_eV": -1.17, "lower_mark_eV": -3.3, "upper_mark_eV": -0.2}}, "shares_within_0.3_eV_of_the_valence_band_top_percent": {"O 2p": 92, "Ba 5d": 2, "La 4f": 1, "the rest": 4}, "shares_within_0.3_eV_of_the_conduction_band_bottom_percent": {"O 2p": 44, "Bi 6s": 31, "La 5d": 14, "Ba 5d": 2, "La 4f": 1, "the rest": 8}, "shares_of_the_highest_filled_state_percent": {"O 2p": 90, "La 4f": 2, "Ba 5d": 1, "the rest": 7}, "shares_of_the_lowest_empty_state_percent": {"O 2p": 41, "Bi 6s": 32, "La 5d": 17, "Ba 5d": 2, "the rest": 8}}, "ground_state": {"method": "r²SCAN", "program": "our DFT code", "energy_above_hull_meV_per_atom": 0, "magnetic_order": "none"}, "notes_on_the_results": {"notes": ["The highest energy at which Ba 5p holds most of the states is −10.35 eV, and the next band begins 2.20 eV above that."]}, "run_times": {"this_property": ["Our DFT code, r²SCAN single point with density of states, 2 runs (20 atoms, 48 k-points, 567-point k-mesh for the density of states): 53 to 64 s each on 16 vCPUs (AMD EPYC).", "Of these, the runs added for the analysis of the shells (methods run: r²SCAN) used 14 vCPU-minutes.", "Of these, the runs added for the analysis of the band edges (methods run: r²SCAN) used 17 vCPU-minutes.", "A calculation may also rest on runs that weren't added for it."]}}